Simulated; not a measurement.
{"formula": "FrCdCl3", "space_group": "Pm-3m", "property": "relaxed structure and formation energy", "method": {"name": "r²SCAN+rVV10", "program": "dft", "known_error": "On compounds with a large volume per atom in our tests, it missed measured formation enthalpies by 0.06 eV per atom and volumes by 1.7% on average."}, "notes": ["A learned potential took the relaxation's first steps, and DFT finished it. No distortion of lower symmetry was looked for, except any that an order of spins or orbitals brings, so the crystal may be unstable against one.", "The values with spin–orbit coupling rest on a further run, with no atom moved. All the others leave it out.", "The hull is built from a list of measured and predicted phases of these elements, in the same method. Most of those were relaxed by a learned potential and then loosely by DFT, which in a few left the potential's cell as it was.", "The formation energy is relative to bcc Fr (a calculated form, as the solid has never been made), hcp Cd and Cl₂ molecules.", "Nearly all the compounds of Fr from which the hull is built are copies of like elements' compounds, so a missing competing phase is likelier than usual.", "Francium has no stable isotope, so this crystal is radioactive.", "The gap of a halide in r²SCAN+rVV10 is typically 25 to 35% too narrow, by our tests."], "values": {"formation_energy_eV_per_atom": -1.839, "energy_above_hull_meV_per_atom": 0, "band_gap_eV": 2.47, "gap_is_direct": false, "least_direct_gap_eV": 2.91, "density_g_per_cm3": 5.09, "volume_Å3_per_atom": 28.83, "magnetic_order": "none", "formation_energy_with_spin_orbit_eV_per_atom": -1.837, "band_gap_with_spin_orbit_eV": 2.46, "least_direct_gap_with_spin_orbit_eV": 2.76, "dimensions_of_bonding": 3, "is_polar": false, "nearest_neighbours_Å": {"Cd–Cl": 2.62, "Fr–Cl": 3.71}, "neighbours": {"Fr": "12 Cl at 3.71 Å [FrCl₁₂ cuboctahedron]", "Cd": "6 Cl at 2.62 Å [CdCl₆ octahedron]", "Cl": "2 Cd at 2.62 Å (180° apart) and 4 Fr at 3.71 Å"}, "lowest_mixture_of_other_formulas": [{"formula": "Fr4Cd3Cl10", "space_group": "I4/mmm", "share_of_atoms": 0.85, "formation_energy_eV_per_atom": -1.894, "structure_is_by_analogy": true}, {"formula": "CdCl2", "space_group": "R-3m", "share_of_atoms": 0.15, "formation_energy_eV_per_atom": -1.429, "structure_is_from": "the Materials Project"}], "energy_above_that_mixture_meV_per_atom": -15}, "structure": {"cell": {"a": 5.243}, "sites": [["Fr", "1a", 0, 0, 0], ["Cd", "1b", 0.5, 0.5, 0.5], ["Cl", "3c", 0, 0.5, 0.5]], "relaxed_in": "r²SCAN+rVV10", "before_relaxation": {"source": "a guess, made by putting other elements into another crystal's structure, with its cell estimated from like compounds, by learned potentials and a fit to DFT's volumes", "space_group": "Pm-3m", "cell": {"a": 5.313}, "sites": [["Fr", "1a", 0, 0, 0], ["Cd", "1b", 0.5, 0.5, 0.5], ["Cl", "3c", 0, 0.5, 0.5]]}}, "notes_on_the_results": {"notes": ["Through its 6 Cl, Cd shares corners with 6 Cd (Cd–Cl–Cd 180°). That count leaves out Fr.", "Another structure of this formula, one built by analogy with a form of CsCdCl₃, in space group P6_3/mmc, lies 3 meV per atom below the crystal, which counts as a tie, and its volume is about 2% larger.", "The relaxed crystal is itself among the listed phases, one built by analogy with a form of CsCdCl₃.", "No moments survive from a start with parallel spins.", "The band gap is indirect, from R to Γ. The least direct gap lies at Γ."]}, "run_times": {"relaxation_and_ground_state": ["The learned potential PET-MAD, first guess at the structure, which DFT may not use (5 atoms): 12 s on 4 vCPUs (Intel Xeon).", "r²SCAN+rVV10 single point, 3 runs (5 atoms): from 4 s (54 k-points) to 15 s (54 k-points, spin-polarised) on 4 vCPUs, summing to 27 s.", "r²SCAN+rVV10 relaxation (5 atoms, 54 k-points, 4 steps): 23 s on 4 vCPUs (Intel Xeon).", "r²SCAN+rVV10 single point with band energies, 2 runs (5 atoms, 54 k-points): 7 s (bands at 10 k-points) and 8 s (bands at 36 k-points) on 4 vCPUs (Intel Xeon).", "r²SCAN+rVV10+SOC single point with band energies (5 atoms, 54 k-points, bands at 7 k-points): 27 s on 4 vCPUs (Intel Xeon).", "Together these used 6.9 vCPU-minutes."]}}